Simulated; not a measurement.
{"formula": "Pd9AuSb2", "space_group": "P4/mmm", "property": "electric field gradients and quadrupole couplings", "method": {"name": "r²SCAN", "program": "our DFT code", "known_error": "These runs use's own PAW data, which differ from the ground state's."}, "notes": ["The gradients are for atoms at rest. Vzz is the tensor's principal value of largest size. A coupling is the size of eQVzz/h, for the isotope's tabulated quadrupole moment Q (Stone, IAEA, INDC(NDS)-0833, 2021). A site's number counts its element's sites in the structure's order.", "Spin–orbit coupling is left out, which can move the gradients at and beside Au and Sb. In our tests it moved some heavy elements' by next to nothing, and Bi's in Bi₂Se₃ by over half."], "caution": "Some of these results are doubtful; see the notes after them.", "values": {"sites": {"Pd1": {"Vzz_1e21_V_per_m2": 2.23, "asymmetry": 0.0, "isotope": "105Pd", "quadrupole_coupling_size_MHz": 35.5, "highest_NQR_line_MHz": 10.7}, "Pd2": {"Vzz_1e21_V_per_m2": -8.78, "asymmetry": 0.12, "isotope": "105Pd", "quadrupole_coupling_size_MHz": 140, "highest_NQR_line_MHz": 41.9}, "Pd3": {"Vzz_1e21_V_per_m2": -9.5, "asymmetry": 0.0, "isotope": "105Pd", "quadrupole_coupling_size_MHz": 152, "highest_NQR_line_MHz": 45.5}, "Pd4": {"Vzz_1e21_V_per_m2": -4.6, "asymmetry": 0.13, "isotope": "105Pd", "quadrupole_coupling_size_MHz": 73.4, "highest_NQR_line_MHz": 22.0}, "Au": {"Vzz_1e21_V_per_m2": 1.82, "asymmetry": 0.0, "Vzz_axis": "along c", "isotope": "197Au", "quadrupole_coupling_size_MHz": 24.1, "highest_NQR_line_MHz": 12.1}, "Sb": {"Vzz_1e21_V_per_m2": -2.8, "asymmetry": 0.0, "isotope": "121Sb", "quadrupole_coupling_size_MHz": 36.8, "highest_NQR_line_MHz": 11.0}}}, "structure": {"cell": {"a": 4.002, "c": 11.98}, "sites": [["Pd", "1a", 0, 0, 0], ["Pd", "2e", 0, 0.5, 0.5], ["Pd", "2g", 0, 0, 0.3369], ["Pd", "4i", 0, 0.5, 0.1675], ["Au", "1c", 0.5, 0.5, 0], ["Sb", "2h", 0.5, 0.5, 0.3239]], "relaxed_in": "r²SCAN", "starting_structure": "a calculated one from the Alexandria database"}, "ground_state": {"method": "r²SCAN", "program": "our DFT code", "energy_above_hull_meV_per_atom": 18, "magnetic_order": "none"}, "notes_on_the_results": {"notes": ["At Au, a coarser mesh of k-points changes the gradient by 21%.", "By Löwdin's projections in our DFT code, Au's d orbitals hold 9.71 electrons, and dxy + dx²−y² − (dxz + dyz)/2 − dz² is −0.02, with z along the axis of Vzz. These counts move charge from anions to cations, so they compare only between sites with like neighbours, and to about 0.03 electron. A positive imbalance makes Vzz more positive, but uneven p orbitals, which aren't counted, often outweigh it.", "The gradient at Pd1, Pd2, Pd3 and Pd4 is what is left of large parts that cancel. In our repeats of gradients over 0.3 × 10²¹ V/m² that passed our other checks, our DFT code's and VASP's sizes differed by over a quarter at 3 of 36 sites of Pd.", "The gradient at Au is less sure than the known error says. Those of linear gold(I) were 11 to 38% too small, and those of square-planar gold(III) up to 1.9 mm/s off, most of all where the measured one is near zero.", "At Pd1, Pd2, Pd3, Pd4 and Sb, a coarser mesh of k-points may change the gradient by up to a quarter, or by 0.04 × 10²¹ V/m² where it is small."]}, "run_times": {"this_property": ["Our DFT code, r²SCAN single point with electric field gradients (12 atoms, 968 k-points): 73 s on 4 vCPUs (Intel Xeon).", "Our DFT code, r²SCAN single point with electric field gradients on a coarser k-mesh as a check (12 atoms, 432 k-points): 52 s on 4 vCPUs (Intel Xeon).", "Our DFT code, r²SCAN single point (12 atoms, 432 k-points): 35 s on 4 vCPUs (AMD EPYC).", "Together these used 11 vCPU-minutes."]}}